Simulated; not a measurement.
{"formula": "CoC2N4H2", "space_group": "Pnnm", "property": "lattice thermal conductivity", "of": {"temperature_K": 300}, "method": {"name": "the phonons' Boltzmann equation with three-phonon, four-phonon and isotope scattering but none by spins, and wave-like tunnelling between branches, on forces from r²SCAN", "program": "The DFT code, phono3py 4.13 and FourPhonon 1.3, with our own scripts for the force constants", "known_error": "In our tests near 300 K, some in PBEsol, crystals that were too anharmonic for this method or had imaginary modes came out at 0.3 to 4 times the measured value."}, "notes": ["The crystal is taken as perfectly ordered, and any mixing of its elements on one kind of site, as in a solid solution, would usually lower the conductivity, and greatly if their masses differ widely.", "The forces are those of the ferromagnetic state that was calculated, at 0 K. Heat that the spins carry is left out, and so is their scattering of phonons. That scattering would lower the lattice's part, above all where the spins are disordered. In our test at 300 K, MnF₂, MnO and MnTe, and NiO and Fe₂O₃ with a U, came out at 0.7 to 1.4 times their measured conductivities, but Cr₂O₃ at 3.4 times.", "An element's sites are numbered in the order in which the structure lists them.", "Wavevectors q are in the reciprocal axes of the conventional cell.", "The remaining notes are on the crystal's structure and ground state.", "r²SCAN can choose the wrong magnetic order, or give one to a crystal that really has none."], "caution": "Some of these results are doubtful; see the notes after them.", "values": {"conductivity_W_per_m_K": null}, "structure": {"cell": {"a": 6.581, "b": 8.629, "c": 3.261}, "sites": [["Co", "2a", 0, 0, 0], ["C", "4g", 0.1692, 0.3457, 0], ["N", "4g", 0.0766, 0.2299, 0], ["N", "4g", 0.2823, 0.469, 0], ["H", "4g", 0.1994, 0.5688, 0]], "relaxed_in": "r²SCAN", "starting_structure": "a calculated one from the Materials Project"}, "ground_state": {"method": "r²SCAN", "program": "dft", "energy_above_hull_meV_per_atom": 173, "magnetic_order": "ferromagnetic"}, "notes_on_the_results": {"notes": ["The conductivity isn't settled, since the calculation gives its phonons a mean width of 8.4% of their frequencies, which is too wide for the method, whose limit is 8%. That width may be the method's error, since the crystal has stiff bonds, with phonons up to 3461 cm⁻¹, and where such bonds swing, as in a molecular ion, this method can overstate four-phonon scattering. Without four-phonon scattering, whose calculated rates are unsure once they are so high, the mean width would be 1.9%. The fitted force constants give no imaginary phonon.", "The solution itself came to 4.06 W/(m K), as a mean over directions. That and the figures below may be far off, and count as no values. In our tests, crystals that were too anharmonic mostly came out at 0.4 to 0.9 times their measured conductivities, but CuI at 4 times. The force constants were fitted to the forces in 78 randomly displaced supercells, with Born charges found by perturbation theory with PBEsol+U, on the crystal as relaxed in that, with a U of 3.32 eV on Co.", "By direction, the solution came to 3.00 W/(m K) along a, 4.36 along b and 4.82 along c.", "The heat capacity is 2.30 MJ/(m³ K). In displacements as large as classical thermal motion's, the cubic forces are 17% of the harmonic ones. The strongest bonds set that figure, which says little of a loosely held atom. Over all the modes, most of which carry little heat, the phonons' widths are on average 8.4% of their frequencies, and would be 1.9% without four-phonon scattering. Four-phonon collisions make 38% of the scattering of those that carry the heat.", "Half of the heat is carried by phonons below 68 cm⁻¹, and nine tenths below 168, in a spectrum that reaches 3461 and whose widest gap runs from 2284 to 3447. Half is carried by free paths of over 14 nm, in modes that hold 1.9% of the heat capacity. Half is carried by phonons that are faster than 3.6 km/s, and half by those that live longer than 3.8 ps. These medians follow whichever modes still carry the heat, so more scattering can raise them.", "By frequency, 35% of the heat is carried below 50 cm⁻¹, and from there, in steps of 25 cm⁻¹, the shares are 22, 16, 9, 5, 3, 3, 2 and 2%, with 3% above 250. By branch, counted from the lowest at each wavevector, the first 6 carry 23, 25, 20, 12, 6 and 3%, and the other 48 together 12%.", "These are the 8 modes with the largest shares of the heat on this mesh of 455 wavevectors, each with its number of equivalent wavevectors, its frequency, speed and lifetime, and their joint share: branch 1 at q = (1/7, 0, 1/13), ×4, 35 cm⁻¹, 4.0 km/s, 19 ps, 2.7%; branch 2 at q = (1/7, 1/5, 1/13), ×8, 45 cm⁻¹, 4.8 km/s, 7.3 ps, 2.6%; branch 3 at q = (0, 0, 1/13), ×2, 43 cm⁻¹, 5.3 km/s, 15 ps, 2.3%; branch 3 at q = (1/7, 0, 1/13), ×4, 45 cm⁻¹, 4.9 km/s, 11 ps, 2.2%; branch 3 at q = (1/7, 0, 0), ×2, 35 cm⁻¹, 4.6 km/s, 21 ps, 2.0%; branch 4 at q = (1/7, 1/5, 1/13), ×8, 69 cm⁻¹, 5.5 km/s, 4.0 ps, 1.9%; branch 1 at q = (1/7, 1/5, 1/13), ×8, 28 cm⁻¹, 2.5 km/s, 18 ps, 1.8%; branch 2 at q = (1/7, 0, 1/13), ×4, 38 cm⁻¹, 4.3 km/s, 10 ps, 1.6%. The modes nearest Γ also stand for the longer waves that the mesh misses, so their shares, and those of the lowest frequencies, depend on the mesh. The four-phonon rates are sampled at random, so the lifetime and share of a mode that is scattered mostly that way can be far off.", "It would be 69% higher without four-phonon scattering, the same with one isotope of each element, and 1% lower by relaxation times, which treat every collision as resisting the flow. Tunnelling between modes gives 13% of it, or 0.51 W/(m K), which is left out of the shares of the heat above. Our own correction for the longest sound waves, which phono3py's mesh samples poorly, gives 10% of the conductivity. In grains of 100 nm, whose walls scatter every phonon, it is 3.42 W/(m K), or 84% as much. That includes 0.51 W/(m K) of tunnelling, which was calculated again with the walls' scattering added to the modes' widths. Of the heat in those grains, tunnelling aside, half is carried below 74 cm⁻¹ and nine tenths below 180, and the lowest three branches carry 63%. With tunnelling, the conductivity within such a grain is 2.40 W/(m K) along a, 3.81 along b and 4.05 along c. Tunnelling isn't calculated again for the mean values without four-phonon scattering and with one isotope of each element, but is held at 0.51 W/(m K).", "By the fitted force constants, the lowest optical mode at Γ is 59 cm⁻¹, moving the atoms mostly along c, with 59% of its kinetic energy on Co and 39% on N (24% on N2 and 14% on N1); and the lowest mode of the waves that double the cell, at q = (1/2, 0, 0), is 35 cm⁻¹, moving the atoms mostly along c, with 48% of its kinetic energy on Co, 39% on N (22% on N2 and 18% on N1) and 11% on C. Under 40 cm⁻¹ the fit can be off by tens of cm⁻¹, and can hide a weak instability. A mode can be low because its atoms are heavy, so these shares needn't show which atom is held most loosely.", "At 300 K its phonons are strongly damped. Heat then also shifts their frequencies, which is left out, and can change the value by a third or more. The widths and the four-phonon share may be too high, and the conductivity too low, since the crystal has stiff bonds, with phonons up to 3461 cm⁻¹, and where such bonds swing, as in a molecular ion, this method can overstate four-phonon scattering. Hydrogen's zero-point motion is large, and its effect on the force constants is left out. In our test, r²SCAN gave LiH 1.5 times its measured conductivity, and NaH 3 times a pressed pellet's.", "A separate calculation of its harmonic spectrum, by frozen waves, found no imaginary mode at its own wavevectors.", "The remaining notes are on the crystal's structure and ground state.", "Without a U, the gap in r²SCAN of a compound with moments on an open d shell can be several times too narrow."]}, "run_times": {"this_property": ["Drawing of randomly displaced supercells: 2 s on 4 vCPUs (AMD EPYC).", "r²SCAN single point, 82 runs (spin-polarised): from 19 s (54 atoms, 10 k-points) to 4.2 min (90 atoms, 2×2×2 k-mesh) on 16 vCPUs, summing to 74 min.", "PBEsol+U single point, 5 runs (18 atoms, spin-polarised): from 5 s (36 k-points, light settings) to 17 s (60 k-points) on 4 vCPUs (Intel Xeon), summing to 48 s.", "PBEsol+U search for the lowest filling of the orbitals, 2 runs (18 atoms, 20 k-points, spin-polarised, light settings): 6 to 33 s each on 4 vCPUs (Intel Xeon).", "PBEsol+U relaxation (18 atoms, 60 k-points, spin-polarised, 8 steps): 11 s on 16 vCPUs (AMD EPYC).", "PBEsol+U single point with band energies, 2 runs (18 atoms, 192 k-points, spin-polarised): 7 s (bands at 85 k-points) and 8 s (bands at 17 k-points) on 16 vCPUs (AMD EPYC).", "PBEsol+U single point with band energies (18 atoms, 192 k-points, bands at 8 k-points, spin-polarised): 13 s on 4 vCPUs (Intel Xeon).", "PBEsol+U DFPT permittivity and Born charges with their ground state (18 atoms, 72 k-points, further k-points of its own for the field's response, spin-polarised): 93 s on 16 vCPUs (Intel Xeon).", "phono3py and FourPhonon, phonon Boltzmann transport with three-phonon scattering and randomly sampled four-phonon processes, after a fit of force constants to given forces (18 atoms, 455 three-phonon q-points): 3.3 min on 16 vCPUs (Intel Xeon).", "Together these used 21 vCPU-hours."]}}